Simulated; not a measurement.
{"formula": "Au3Al2", "space_group": "Pnma", "property": "optical response and colour of a metal", "method": {"name": "r²SCAN", "program": "dft", "known_error": "In our tests on 21 metals, its reflectance near 633 nm missed the measured one by 4 percentage points in the median, but by 19 to 28 in copper, TiN and AuAl₂, and in an earlier test by 38 in VN."}, "notes": ["The spectrum is that of independent particles, without local fields or spin–orbit coupling. The free electrons' damping isn't calculated, but taken as 0.1 eV. The transitions between bands are smeared by 0.1 eV, and their lifetimes, which would smooth peaks and dips, are left out.", "A reflectance is a flat surface's at normal incidence, and the colour is that of its mirror reflection in daylight. They and ε are means over polarisations. The film is free-standing and has that mean ε, and the sunlight is AM1.5G. The sphere is far smaller than the wavelength, and a value for a range is a mean over photon energy.", "r²SCAN puts the filled d bands of Au too high, so any transitions from them begin too low, in a true metal by some tenths of an eV.", "The lowest plasmon is taken as the first energy at which ε₁ rises through zero with an ε₂ under 2, or under 5 if that zero is sharp."], "caution": "The crystal's structure or ground state is in some doubt; see the notes after the results.", "structure": {"cell": {"a": 12.099, "b": 3.662, "c": 7.98}, "sites": [["Au", "4c", 0.0229, 0.25, 0.1265], ["Au", "4c", 0.1566, 0.25, 0.4424], ["Au", "4c", 0.1713, 0.25, 0.8182], ["Al", "4c", 0.2365, 0.25, 0.1296], ["Al", "4c", 0.4883, 0.25, 0.8535]], "relaxed_in": "r²SCAN", "starting_structure": "a guess, made by putting other elements into another crystal's structure, and relaxing or resizing it with learned potentials"}, "values": {"unscreened_plasma_energy_of_free_electrons_eV": 4.23, "least_unscreened_plasma_energy_over_polarisations_eV": 3.74, "polarisation_of_plasmon_and_onset": "along b", "lowest_plasmon_eV": null, "interband_onset_eV": null, "reflectance_percent": {"450 nm": 67, "550 nm": 68, "633 nm": 69, "650 nm": 69}, "permittivity_at_633_nm": {"ε1": -14, "ε2": 29}, "interband_ε2": {"0.5 eV": 89, "0.75 eV": 49, "1 eV": 48, "1.25 eV": 46, "1.5 eV": 43, "2 eV": 27, "3 eV": 11, "5 eV": 4.7}, "plasmonic_quality_−ε1/ε2_at_633_nm": 0.48, "colour_CIELAB": {"L*": 86, "a*": 0, "b*": 1, "C*": 1}, "sunlight_absorbed_by_an_opaque_piece_percent": 32, "daylight_through_a_10_nm_film_percent": 16, "width_of_hyperbolic_range_eV": 0.0, "absorption_of_a_small_sphere_in_water_um2_per_um3": {"400 to 700 nm": 13, "700 to 1350 nm": 3.2}, "mean_interband_ε2_from_800_to_2500_nm": 50}, "ground_state": {"method": "r²SCAN", "program": "dft", "energy_above_hull_meV_per_atom": 7, "magnetic_order": "none"}, "notes_on_the_results": {"notes": ["The free electrons' plasma energy is 4.23 eV (3.7 along a, 4.8 along b and 4.1 along c). The plasmon is given for light polarised along b, where the crystal conducts best. That polarisation's ε₁ first rises through zero at 9.39 eV, but with an ε₂ of 2.4 that is too damped to count as a plasmon. With such a loss a zero counts only if its width is under a fifth of its energy, and this one's width is 6.67 eV. That polarisation has no plasmon up to 20 eV.", "For light polarised along b, the ε₂ of the transitions between bands is already over 1 at 0.3 eV, the lowest energy that is looked at, so no onset is given.", "At 633 nm, depending on the polarisation, it reflects 67% along a, 69% along b and 71% along c, a contrast of 4 points.", "The absorption of a small sphere of it in water has no strong, clear peak between 0.5 and 5 eV, but rises to 108 μm² per μm³ by 5 eV. The sphere's plasmon needs ε₁ near −3.5 and a small ε₂.", "From 0.86 eV to 1.56 eV, ε₁ is negative for one polarisation and positive for another. But to count as hyperbolic it has to be larger in size than ε₂ in both, and no such range is 0.05 eV wide. Within that stretch it comes nearest at 1.21 eV, where ε is 7.9 + 43i along a, −6.6 + 45i along b and −10 + 55i along c.", "The remaining notes are on the crystal's structure and ground state.", "Learned potentials relaxed some other structures of this formula and put them higher, and DFT didn't calculate them, so one may still be lower."]}, "run_times": {"this_property": ["r²SCAN single point with independent-particle optics (20 atoms, 180 k-points, 90-point k-mesh for the optics, 232 bands, k·p interpolation between the k-points): 33 s on 16 vCPUs (AMD EPYC)."]}}